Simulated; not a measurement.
{"formula": "Bi2FeO6", "space_group": "P4_2/mnm", "property": "plasma frequency and Fermi velocity", "method": {"name": "r²SCAN+U (U = 2.5 eV on Fe)", "program": "The DFT code and BoltzTraP2 26.3.1", "known_error": "In our tests on 28 metals, its plasma frequencies missed the measured ones by 13% in the median and were mostly too high, most of all in the magnets Fe and FeSn, at 1.7 and 2.6 times the measured."}, "notes": ["BoltzTraP2 interpolated the bands from 105 irreducible k-points. The sums over the Fermi surface are at 300 K, without spin–orbit coupling. The plasma frequency is Drude's, unscreened. All electrons are taken to have one mean free path λ, which isn't calculated. Correlations that make electrons heavier are left out.", "These figures depend on the U, and this method can leave a real Mott insulator metallic.", "These are the figures of the magnetic order that is given, and can change much with that order.", "The remaining notes are on the crystal's structure and ground state.", "r²SCAN+U can choose the wrong magnetic order, or give one to a crystal that really has none."], "caution": "The crystal's structure or ground state is in some doubt; see the notes after the results.", "structure": {"cell": {"a": 4.876, "c": 9.916}, "sites": [["Bi", "4e", 0, 0, 0.3335], ["Fe", "2a", 0, 0, 0], ["O", "4f", 0.2962, 0.2962, 0], ["O", "8j", 0.3122, 0.3122, 0.3415]], "relaxed_in": "r²SCAN+U (U = 2.5 eV on Fe)", "starting_structure": "a guess, made by putting other elements into another crystal's structure, and relaxing or resizing it with learned potentials"}, "values": {"plasma_frequency_eV": 2.36, "rms_fermi_velocity_1e5_m_per_s": 3.7, "resistivity_times_mean_free_path_1e-16_ohm_m2": 35.0, "lowest_plasma_frequency_eV": 2.22, "highest_plasma_frequency_eV": 2.43, "resistivity_times_mean_free_path_along_best_axis_1e-16_ohm_m2": 33.2, "resistivity_times_mean_free_path_along_worst_axis_1e-16_ohm_m2": 39.3, "spin_polarisation_of_current_percent": -7}, "ground_state": {"method": "r²SCAN+U", "program": "dft", "energy_above_hull_meV_per_atom": 65, "magnetic_order": "ferromagnetic"}, "notes_on_the_results": {"notes": ["The plasma frequency is 2.43 eV in the ab plane and 2.22 along c, with a root mean square of 2.36.", "The resistivity times λ is 33.2 × 10⁻¹⁶ Ω m² in the ab plane and 39.3 along c, with a harmonic mean of 35.0.", "The mean plasma frequency is 1.61 eV for the majority spin and 1.73 eV for the minority spin, which add in squares. In these sums the two spins have 0.04 and 0.16 states per eV and atom, with root-mean-square velocities of 5.52 and 3.04 × 10⁵ m/s. With one relaxation time, the current's spin polarisation is 7%, in favour of the minority spin.", "The remaining notes are on the crystal's structure and ground state.", "The crystal comes out as a metal with its U, which suits insulators: a U favours moments, and an order of charges or orbitals that would open a gap can be missed."]}, "run_times": {"this_property": ["r²SCAN+U single point with band energies, 3 runs (18 atoms, 864 k-points, spin-polarised): from 32 s (bands at 105 k-points) to 58 s (bands at 320 k-points) on 16 vCPUs (AMD EPYC), summing to 2.1 min.", "BoltzTraP2, band interpolation and Boltzmann transport, 2 runs (18 atoms, 6 bands): 3 s (40 irreducible k-points) and 3 s (105 irreducible k-points) on 4 vCPUs (Intel Xeon).", "Together these used 34 vCPU-minutes."]}}